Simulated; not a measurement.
{"formula": "CsRbPbBr4", "space_group": "I4mm", "property": "relaxed structure and formation energy", "method": {"name": "r²SCAN+rVV10", "program": "dft"}, "notes": ["A learned potential took the relaxation's first steps, and DFT finished it. No distortion of lower symmetry was looked for, except any that an order of spins or orbitals brings, so the crystal may be unstable against one.", "The values with spin–orbit coupling rest on a further run, with no atom moved. All the others leave it out. In our tests on four compounds of Pb, formation energies lay 0.12 eV per atom below measured enthalpies on average without the coupling, and 0.03 below with it.", "The hull is built from a list of measured and predicted phases of these elements, in the same method. Most of those were relaxed by a learned potential and then loosely by DFT, which in a few left the potential's cell as it was.", "Without spin–orbit coupling, which lowers free atoms of Tl, Pb, Bi and Po, the cohesive energy is too high.", "A label such as Br1 counts that element's sites, in the structure's order.", "The formation energy is relative to bcc Cs, bcc Rb, fcc Pb and solid Br₂.", "Our list of phases has no other structure of this formula, so none was compared.", "Without spin–orbit coupling, the gap in r²SCAN+rVV10 of a halide of Tl or Pb is typically about 10% too narrow.", "With spin–orbit coupling a gap in r²SCAN+rVV10 is usually too narrow, so it needn't be nearer the real one than the gap without."], "structure": {"cell": {"a": 5.829, "c": 17.626}, "sites": [["Cs", "2a", 0, 0, 0], ["Rb", "2a", 0, 0, 0.2745], ["Pb", "2a", 0, 0, 0.6364], ["Br", "2a", 0, 0, 0.4653], ["Br", "2a", 0, 0, 0.8038], ["Br", "4b", 0, 0.5, 0.143]], "relaxed_in": "r²SCAN+rVV10", "before_relaxation": {"source": "a calculated one from the Alexandria database", "space_group": "I4mm", "cell": {"a": 5.958, "c": 17.957}, "sites": [["Cs", "2a", 0, 0, 0], ["Rb", "2a", 0, 0, 0.2784], ["Pb", "2a", 0, 0, 0.6389], ["Br", "2a", 0, 0, 0.4686], ["Br", "2a", 0, 0, 0.8048], ["Br", "4b", 0, 0.5, 0.1442]]}}, "values": {"formation_energy_eV_per_atom": -1.575, "energy_above_hull_meV_per_atom": 61, "cohesive_energy_eV_per_atom": 3.1, "band_gap_eV": 2.48, "gap_is_direct": true, "least_direct_gap_eV": 2.48, "density_g_per_cm3": 4.13, "volume_Å3_per_atom": 42.77, "magnetic_order": "none", "formation_energy_with_spin_orbit_eV_per_atom": -1.536, "band_gap_with_spin_orbit_eV": 1.6, "least_direct_gap_with_spin_orbit_eV": 1.6, "dimensions_of_bonding": 3, "is_polar": true, "nearest_neighbours_Å": {"Pb–Br": 2.92, "Rb–Br": 3.36, "Cs–Br": 3.46}, "neighbours": {"Cs": "9 Br (1 at 3.46, 4 at 3.85 and 4 at 4.17 Å)", "Rb": "9 Br (1 at 3.36, 4 at 3.72 and 4 at 4.15 Å)", "Pb": "6 Br (4 at 2.92, 1 at 2.95 and 1 at 3.02 Å) [PbBr₆ octahedron]", "Br1": "1 Pb at 3.02 Å, 1 Rb at 3.36 Å and 4 Cs at 4.17 Å", "Br2": "1 Pb at 2.95 Å, 1 Cs at 3.46 Å and 4 Rb at 4.15 Å", "Br3": "2 Pb at 2.92 Å (175° apart), 2 Rb at 3.72 Å and 2 Cs at 3.85 Å"}, "lowest_mixture_of_other_formulas": [{"formula": "Cs3RbPbBr6", "space_group": "R-3c", "share_of_atoms": 0.524, "formation_energy_eV_per_atom": -1.798, "structure_is_from": "our own calculations"}, {"formula": "RbPb2Br5", "space_group": "I4/mcm", "share_of_atoms": 0.327, "formation_energy_eV_per_atom": -1.324, "structure_is_from": "the Materials Project"}, {"formula": "Rb4PbBr6", "space_group": "R-3c", "share_of_atoms": 0.15, "formation_energy_eV_per_atom": -1.75, "structure_is_from": "the Materials Project"}], "energy_above_that_mixture_meV_per_atom": 61}, "notes_on_the_results": {"notes": ["Through its 6 Br, Pb shares corners with 4 Pb (Pb–Br–Pb 175°). That count leaves out Cs and Rb.", "No moments survive from a start with parallel spins.", "The band gap is direct, at the zone-boundary point k = (0.5, 0.5, 0). Here k is in the reciprocal axes of the conventional cell."], "on_the_method": {"known_error": "On compounds with a large volume per atom in our tests, it missed measured formation enthalpies by 0.06 eV per atom and volumes by 1.7% on average. Its competing phases and elements may have used any of our builds. Put on one zero, their energies agreed within 0.13 meV per atom in nine of ten, but about one magnetic run in fifty ended in another state."}}, "run_times": {"relaxation_and_ground_state": ["The learned potential PET-MAD, first guess at the structure, which DFT may not use (7 atoms): 9 s on 4 vCPUs (AMD EPYC).", "r²SCAN+rVV10 single point, 2 runs (7 atoms, 32 k-points): 9 s and 12 s (spin-polarised) on 4 vCPUs (Intel Xeon).", "r²SCAN+rVV10 relaxation (7 atoms, 32 k-points, 7 steps): 18 s on 4 vCPUs (Intel Xeon).", "r²SCAN+rVV10 relaxation (7 atoms, 147 k-points, 6 steps): 9 s on 16 vCPUs (Intel Xeon).", "r²SCAN+rVV10 single point with band energies, 2 runs (7 atoms, 32 k-points): 12 s (bands at 14 k-points) and 17 s (bands at 41 k-points) on 4 vCPUs (Intel Xeon).", "r²SCAN+rVV10+SOC single point with band energies, 2 runs (7 atoms, 32 k-points): 10 s (bands at 7 k-points) and 10 s (with a search for the band edges over many further k-points) on 16 vCPUs (Intel Xeon).", "Together these used 13 vCPU-minutes."]}}